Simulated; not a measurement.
{"series": "Loss of NH2Me from Hf(NH2Me)Z4 as a neutral molecule, in the gas", "what_changes": "the ligand Z, which stays", "about": "These values are gathered from the members' own records, and the series may have further members that aren't given here. A pair of members is compared in the methods that have both. The methods disagree on it if two put it in opposite orders, each by more than any stated margin, and it's otherwise too close to tell if one is within that margin. Signs are counted likewise. A percentage is null where the mean size is within the margin. Agreement between methods doesn't show that they're right.", "quantities": [{"quantity": "the reaction's enthalpy at 298 K, in kJ/mol", "methods_and_checks": ["Single points, in Gaussian bases, on PBE0-D3(BJ) structures, with shared vibrational and spin–orbit terms. CCSD(T) is in a triple-zeta basis, with MP2's correction to quadruple zeta. A member may never have been made. The check that follows covers only the members that are marked as within it. On 25 measured binding enthalpies of neutral ligands (mostly CO on transition metals, and amines and ethers on group 13), ωB97M-V is off by a mean of 13 kJ/mol (12%), and misses the marks that were set beforehand."], "members": [{"member": "HfF4(NH2Me) (Z = F)", "ωB97M-V": 111.1, "PBE0-D3(BJ)": 105.4, "r²SCAN-D4": 108.8, "ωB97M(2)": 113.4, "CCSD(T)": 112.3}, {"member": "HfCl4(NH2Me) (Z = Cl)", "ωB97M-V": 109.3, "PBE0-D3(BJ)": 105.2, "r²SCAN-D4": 103.5, "ωB97M(2)": 111.1, "CCSD(T)": 109.6}, {"member": "Hf(OMe)4(NH2Me) (Z = OMe, methoxo)", "ωB97M-V": 71.3, "PBE0-D3(BJ)": 65.6, "r²SCAN-D4": 70.3, "ωB97M(2)": 72.5, "CCSD(T)": 70.6}], "agreement": {"margin": 4.0, "all methods": {"on_each_member's_sign": {"agree": 3, "disagree": 0}, "on_each_pair's_order": {"agree": 2, "disagree": 0, "too_close_to_tell": 1}}, "PBE0-D3(BJ) against ωB97M-V": {"on_each_member's_sign": {"agree": 3, "disagree": 0}, "on_each_pair's_order": {"agree": 2, "disagree": 0, "too_close_to_tell": 1}, "mean_difference": -5.17, "mean_absolute_difference_as_percent_of_the_mean_size": 5.3, "mean_absolute_difference_in_changes_between_members_as_percent_of_their_mean_size": 4.0}, "r²SCAN-D4 against ωB97M-V": {"on_each_member's_sign": {"agree": 3, "disagree": 0}, "on_each_pair's_order": {"agree": 2, "disagree": 0, "too_close_to_tell": 1}, "mean_difference": -3.03, "mean_absolute_difference_as_percent_of_the_mean_size": 3.1, "mean_absolute_difference_in_changes_between_members_as_percent_of_their_mean_size": 12.1}, "ωB97M(2) against ωB97M-V": {"on_each_member's_sign": {"agree": 3, "disagree": 0}, "on_each_pair's_order": {"agree": 2, "disagree": 0, "too_close_to_tell": 1}, "mean_difference": 1.77, "mean_absolute_difference_as_percent_of_the_mean_size": 1.8, "mean_absolute_difference_in_changes_between_members_as_percent_of_their_mean_size": 2.8}, "CCSD(T) against ωB97M-V": {"on_each_member's_sign": {"agree": 3, "disagree": 0}, "on_each_pair's_order": {"agree": 2, "disagree": 0, "too_close_to_tell": 1}, "mean_difference": 0.267, "mean_absolute_difference_as_percent_of_the_mean_size": 0.8, "mean_absolute_difference_in_changes_between_members_as_percent_of_their_mean_size": 4.8}}}, {"quantity": "the length of the bond that breaks, in Å", "methods_and_checks": ["Relaxed in PBE0-D3(BJ), in the DFT code. On 33 measured gas-phase bond lengths, PBE0-D3(BJ) is off by a mean of 0.009 Å (0.5%), and passes the marks that were set beforehand."], "members": [{"member": "HfF4(NH2Me) (Z = F)", "PBE0-D3(BJ)": 2.406}, {"member": "HfCl4(NH2Me) (Z = Cl)", "PBE0-D3(BJ)": 2.39}, {"member": "Hf(OMe)4(NH2Me) (Z = OMe, methoxo)", "PBE0-D3(BJ)": 2.409}]}]}